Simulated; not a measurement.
{"formula": "Na2Mn2GeS6", "space_group": "C2/m", "property": "band gap", "method": {"name": "HSE06, without phonons or spin–orbit coupling", "program": "dft", "known_error": "In our tests on 44 magnetic insulators of 3d metals, HSE06 missed the measured gap, mostly an edge of absorption, by 0.7 eV on average, and was usually too wide."}, "notes": ["Whether the gap is direct is judged in the zone of the magnetic cell, which is twice as large as the crystal's primitive cell and folds its bands.", "The remaining notes are on the crystal's structure and ground state.", "r²SCAN can choose the wrong magnetic order, or give one to a crystal that really has none."], "structure": {"cell": {"a": 6.451, "b": 10.248, "c": 7.087, "beta": 109.07}, "sites": [["Na", "4g", 0, 0.1739, 0], ["Mn", "4h", 0, 0.3342, 0.5], ["Ge", "2c", 0, 0, 0.5], ["S", "4i", 0.2676, 0, 0.3084], ["S", "8j", 0.208, 0.1677, 0.7033]], "relaxed_in": "r²SCAN", "starting_structure": "a calculated one from the Alexandria database"}, "values": {"band_gap_eV": 1.82, "gap_type": "indirect, but nearly direct", "least_direct_gap_eV": 1.83}, "ground_state": {"method": "r²SCAN", "program": "dft", "energy_above_hull_meV_per_atom": 57, "band_gap_eV": 1.0, "magnetic_order": "antiferromagnetic"}, "run_times": {"this_property": ["HSE06 single point with band energies (22 atoms, 24 k-points, bands at 5 k-points, spin-polarised): 1.7 min on 16 vCPUs (Intel Xeon)."]}}